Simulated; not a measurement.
{"formula": "ZrBeSi", "space_group": "P6_3/mmc", "property": "Bader charges", "method": {"name": "r²SCAN, with Bader's analysis of the density", "program": "our DFT code", "known_error": "In our tests on over 100 crystals, our DFT code's and VASP's mean charges of an element differed by 0.01 e in the median, and by about 0.3 e at most, in perchlorates, where our DFT code's match a calculation with all the electrons."}, "notes": ["A Bader charge is not an oxidation state: in a salt it's usually smaller, and in an alloy it also counts how the atoms share the space.", "Our own script averages the atoms' charges, and gives any maximum of the density on a bond between two like atoms of a non-metal or metalloid to those atoms.", "Electrons between the atoms, as in an electride, count as an atom's unless the density has a maximum there."], "structure": {"cell": {"a": 3.729, "c": 7.238}, "sites": [["Zr", "2a", 0, 0, 0], ["Be", "2c", "1/3", "2/3", 0.25], ["Si", "2d", "1/3", "2/3", 0.75]], "relaxed_in": "r²SCAN", "starting_structure": "a calculated one from the Materials Project"}, "values": {"mean_charges_e": {"Zr": 1.5, "Be": 1.23, "Si": -2.72}, "mean_basin_volumes_Å3": {"Zr": 14.2, "Be": 3.7, "Si": 25.6}}, "ground_state": {"method": "r²SCAN", "program": "our DFT code", "energy_above_hull_meV_per_atom": 0, "magnetic_order": "none"}, "run_times": {"this_property": ["Our DFT code, r²SCAN single point with Bader charges (6 atoms, 1,183 k-points): 15 s on 4 vCPUs (AMD EPYC)."]}}